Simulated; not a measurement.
{"material": "amorphous In₅₀Ga₂₃Sn₁₈Zn₉ oxide", "nominal_atomic_percent": {"Ga": 9.04, "In": 19.65, "O": 60.71, "Sn": 7.07, "Zn": 3.54}, "how_its_cells_were_made": "The learned potential PET-MAD-S 1.6 cooled 6 melts of about 99 atoms (starting temperature 3300 to 3800 K) at 72 to 84 K/ps, with its pressure corrected to DFT's, to 45% of their starting temperature, and then to 300 K in a few ps. VASP, in r²SCAN+rVV10 without spin, then relaxed each glass's atoms and volume at 0 K. Springs kept the hot anions from pairing. So fast a quench leaves more disorder than a real glass has, and the composition may really crystallise or unmix.", "cell": "Number 6 of 6. One cell's values scatter about the glass's.", "atoms_in_the_cell": {"Ga": 9, "In": 19, "O": 59, "Sn": 7, "Zn": 3}, "structure": {"method": "A learned potential's quench, last relaxed in r²SCAN+rVV10 by our DFT code.", "cubic_cell_side_angstrom": 10.805, "positions_angstrom": {"Ga": [[8.84, 7.14, 1.53], [0.6, 3.2, 5.18], [2.32, 3.27, 2.29], [4.36, 6.01, 0.95], [2.36, 0.95, 5.92], [7.29, 1.55, 10.42], [5.25, 2.89, 3.71], [4.23, 3.21, 10.59], [3.3, 7.76, 6.06]], "In": [[10.08, 0.35, 4.75], [7.78, 2.65, 5.85], [7.1, 4.33, 8.61], [9.96, 1.99, 1.51], [5.99, 8.05, 3.44], [4.64, 2.33, 7.81], [9.14, 6.91, 9.24], [6.38, 9.3, 0.56], [5.77, 5.46, 5.86], [1.64, 3.62, 8.19], [0.74, 9.05, 0.72], [7.28, 4.28, 1.12], [5.9, 7.81, 8.68], [7.05, 0.62, 2.92], [3.39, 0.01, 2.93], [0.51, 8.17, 3.46], [0.42, 6.48, 6.22], [3.08, 6.31, 8.64], [0.83, 5.35, 0.59]], "O": [[9.83, 8.61, 1.98], [0.09, 0.31, 8.9], [9.57, 9.35, 7.39], [2.14, 9.83, 9.93], [10.32, 6.45, 4.36], [7.08, 7.73, 1.66], [2.06, 7.28, 4.72], [6.09, 3.49, 6.99], [4.85, 8.37, 5.19], [1.21, 4.64, 6.42], [3.74, 5.96, 6.6], [7.49, 5.52, 10.16], [9.65, 3.55, 4.78], [9.3, 6.73, 7.09], [9.07, 1.11, 3.14], [2.82, 2.3, 0.57], [3.65, 4.0, 8.96], [6.53, 2.66, 2.41], [1.33, 5.46, 9.33], [7.42, 0.23, 0.85], [0.58, 2.21, 6.88], [10.09, 9.11, 4.89], [8.12, 0.97, 8.91], [5.26, 9.67, 9.74], [6.52, 6.16, 7.63], [2.13, 10.3, 7.11], [9.78, 6.19, 0.26], [0.4, 0.46, 0.86], [3.72, 10.8, 4.98], [3.12, 2.59, 6.4], [4.41, 6.86, 10.13], [5.81, 2.48, 9.76], [1.8, 9.64, 2.54], [7.67, 8.42, 9.69], [5.32, 10.02, 2.41], [5.24, 4.42, 0.76], [3.67, 2.11, 3.02], [6.16, 1.46, 4.81], [5.05, 0.31, 7.38], [0.53, 3.5, 1.63], [7.48, 6.96, 4.8], [3.16, 1.28, 9.0], [4.63, 4.49, 4.36], [8.42, 5.48, 2.37], [10.74, 8.28, 9.72], [8.77, 3.48, 7.69], [6.9, 9.13, 7.01], [1.78, 4.03, 3.95], [8.49, 2.8, 0.29], [1.33, 7.1, 1.74], [1.1, 1.31, 4.55], [4.02, 8.32, 7.79], [7.18, 9.72, 4.43], [4.47, 6.94, 2.51], [7.16, 4.3, 4.76], [0.34, 2.72, 9.58], [2.81, 4.96, 1.46], [8.92, 1.0, 6.33], [1.61, 7.68, 7.38]], "Sn": [[1.52, 1.14, 10.19], [9.81, 1.81, 8.1], [8.47, 8.37, 5.94], [8.76, 5.29, 4.29], [5.61, 10.28, 5.66], [0.63, 9.33, 8.18], [3.69, 10.16, 8.61]], "Zn": [[3.03, 4.38, 5.43], [2.68, 6.32, 3.07], [8.07, 9.95, 8.49]]}}, "density": {"method": "The volume that VASP's r²SCAN+rVV10 gave after the learned potential's quench.", "known_error": "It was 4% from the measured density (root mean square) in 45 oxide glasses and dense films.", "g_per_cm3": 6.29}, "thermal_conductivity": {"method": "Calculated by the harmonic theory of Allen and Feldman, in r²SCAN+rVV10 without spin, by our plane-wave PAW DFT code. That relaxed the cell's atoms again at its volume, to 0.003 eV/Å, and found its force constants by perturbation theory, at 500 eV and Γ. They were interpolated to 4×4×4 wavevectors, with the long-ranged forces of the Born charges. A mode's diffusivity sums its couplings to the others by the heat flux, and we gave that sum's delta function a Gaussian's standard deviation of 1 meV, which is four spacings of the lower half of the modes. The modes have Bose–Einstein statistics, and the structure is frozen at every temperature. Anharmonicity, the long free paths of sound waves, any electrons' heat and a film's interfaces are left out.", "known_error": "It usually reads low, and it failed its check on films. For about 55 bulk oxide glasses at room temperature, it gave a median 0.8 of the measured value, and 0.65 to 1.1 for eight in ten. About a quarter of those were measured as diffusivities, which we multiplied by our own heat capacities. For 19 oxide and nitride films the median was 0.8 too, but that range was 0.5 to 1.6, and it predicted the changes between one laboratory's films no better than assuming none. In–Zn and In–Ga–Zn oxides read 0.45 to 0.75, and no oxide of Hf or Zr could be checked. Other temperatures are nearly unchecked, and the cold values can be much lower still, as Si₃N₄'s was at 100 K.", "at_300_k_w_per_m_k": 0.771, "along_x_y_and_z_at_300_k_w_per_m_k": [0.789, 0.741, 0.784], "by_temperature_w_per_m_k": {"100 K": 0.443, "150 K": 0.578, "200 K": 0.668, "250 K": 0.729, "300 K": 0.771, "400 K": 0.823, "500 K": 0.85, "600 K": 0.867}}, "dielectric_response": {"method": "Perturbation theory in r²SCAN+rVV10 by our DFT code, on a shifted 2×2×2 mesh, with the ions' part from the harmonic modes at Γ. One soft mode can dominate that part in a cell.", "known_error": "These weren't themselves checked against measurements. In 356 oxide cells both constants were a median 2% above those of a method in VASP, whose static constant erred by about 25% against measured oxides. That one was 1.6 to 1.8 times too high for five of nine films with much La or Zr, and only 0.4 to 0.6 of the four highest measured constants, those of Nb₂O₅, SrTa₂O₆, LaLuO₃ and a bismuth borate.", "electronic_dielectric_constant": 4.24, "static_dielectric_constant": 13.5, "mean_born_charges_e": {"Ga": 3.0, "In": 3.24, "O": -2.08, "Sn": 3.98, "Zn": 2.17}}, "run_times": ["r²SCAN+rVV10 relaxation, perturbation theory with a field and Allen–Feldman sums in our DFT code (97 atoms): 729 s on 16 vCPUs (AMD EPYC)."]}